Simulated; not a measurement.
{"series": "The ions of IrOₙ(OH), in the gas", "what_changes": "the number of O ligands, n", "about": "These values are gathered from the members' own records, and the series may have further members that aren't given here. A pair of members is compared in the methods that have both. The methods disagree on it if two put it in opposite orders, each by more than any stated margin, and it's otherwise too close to tell if one is within that margin. Signs are counted likewise. A percentage is null where the mean size is within the margin. Agreement between methods doesn't show that they're right.", "quantities": [{"quantity": "the vertical ionisation energy, in eV", "methods_and_checks": ["Single points in PySCF, in a triple-zeta basis with diffuse functions (quadruple zeta for CCSD(T)), on ωB97X-D3(BJ) structures, with a shared spin–orbit shift and, unless the value is vertical, zero-point energy. A member may never have been made. The check that follows covers only the members that are marked as within it. On 24 measured vertical ionisation energies of transition metals' compounds (d⁰ and d¹⁰ halides and oxides, metallocenes and two carbonyls), ωB97M-V is off by a mean of 0.22 eV (2.3%), which passes the limit of 5% that was set beforehand, as do its trends."], "members": [{"member": "Ir(OH)", "note": "The lowest state of Ir(OH)⁺ at the neutral's structure differs from the neutral's by more than one electron's orbital, so a spectrum's first strong band may be another's.", "ωB97M-V": 8.76, "PBE0-D3(BJ)": 8.69, "r²SCAN-D4": 8.77, "B2GP-PLYP-D3(BJ)": 8.77, "CCSD(T)": 8.78}, {"member": "IrO(OH)", "note": "In the reference determinant of B2GP-PLYP-D3(BJ), IrO(OH)⁺ at the neutral's structure is a mixture of spins (⟨S²⟩ is 0.98, against 0.75 for a pure doublet), which makes B2GP-PLYP-D3(BJ) less sure.", "ωB97M-V": 9.71, "PBE0-D3(BJ)": 9.66, "r²SCAN-D4": 9.66, "B2GP-PLYP-D3(BJ)": 9.95, "CCSD(T)": 9.72}, {"member": "IrO2(OH)", "note": "The double hybrid lies 1.08 eV outside the other functionals' range for this value. Either side may be wrong, as where one determinant describes a species badly. In the reference determinant of B2GP-PLYP-D3(BJ), IrO2(OH)⁺ at the neutral's structure is a mixture of spins (⟨S²⟩ is 1.06, against 0.75 for a pure doublet), which makes B2GP-PLYP-D3(BJ) less sure.", "ωB97M-V": 10.77, "PBE0-D3(BJ)": 10.63, "r²SCAN-D4": 10.36, "B2GP-PLYP-D3(BJ)": 11.85, "CCSD(T)": 10.7}], "agreement": {"margin": 0.05, "all methods": {"on_each_member's_sign": {"agree": 3, "disagree": 0}, "on_each_pair's_order": {"agree": 3, "disagree": 0}}, "PBE0-D3(BJ) against ωB97M-V": {"on_each_member's_sign": {"agree": 3, "disagree": 0}, "on_each_pair's_order": {"agree": 3, "disagree": 0}, "mean_difference": -0.0867, "mean_absolute_difference_as_percent_of_the_mean_size": 0.9, "mean_absolute_difference_in_changes_between_members_as_percent_of_their_mean_size": 4.5}, "r²SCAN-D4 against ωB97M-V": {"on_each_member's_sign": {"agree": 3, "disagree": 0}, "on_each_pair's_order": {"agree": 3, "disagree": 0}, "mean_difference": -0.15, "mean_absolute_difference_as_percent_of_the_mean_size": 1.6, "mean_absolute_difference_in_changes_between_members_as_percent_of_their_mean_size": 20.9}, "B2GP-PLYP-D3(BJ) against ωB97M-V": {"on_each_member's_sign": {"agree": 3, "disagree": 0}, "on_each_pair's_order": {"agree": 3, "disagree": 0}, "mean_difference": 0.443, "mean_absolute_difference_as_percent_of_the_mean_size": 4.5, "mean_absolute_difference_in_changes_between_members_as_percent_of_their_mean_size": 53.2}, "CCSD(T) against ωB97M-V": {"on_each_member's_sign": {"agree": 3, "disagree": 0}, "on_each_pair's_order": {"agree": 3, "disagree": 0}, "mean_difference": -0.0133, "mean_absolute_difference_as_percent_of_the_mean_size": 0.3, "mean_absolute_difference_in_changes_between_members_as_percent_of_their_mean_size": 4.5}}}, {"quantity": "the adiabatic ionisation energy, in eV", "methods_and_checks": ["Single points in PySCF, in a triple-zeta basis with diffuse functions (quadruple zeta for CCSD(T)), on ωB97X-D3(BJ) structures, with a shared spin–orbit shift and, unless the value is vertical, zero-point energy. A member may never have been made. Each ion has the lowest form that any start reached. Other isomers weren't searched for, and may lie lower. The check that follows covers only the members that are marked as within it. On 23 measured adiabatic ionisation energies of transition metals' compounds (small oxides, carbonyls, Cp compounds and three monofluorides), ωB97M-V is off by a mean of 0.22 eV (2.9%), which passes the limit of 5% that was set beforehand, as do its trends."], "members": [{"member": "Ir(OH)", "ωB97M-V": 8.7, "PBE0-D3(BJ)": 8.64, "r²SCAN-D4": 8.73, "B2GP-PLYP-D3(BJ)": 8.73, "CCSD(T)": 8.76}, {"member": "IrO(OH)", "ωB97M-V": 9.67, "PBE0-D3(BJ)": 9.62, "r²SCAN-D4": 9.66, "B2GP-PLYP-D3(BJ)": 9.68, "CCSD(T)": 9.75}, {"member": "IrO2(OH)", "note": "The double hybrid lies 0.60 eV outside the other functionals' range for this value. Either side may be wrong, as where one determinant describes a species badly. In the reference determinant of B2GP-PLYP-D3(BJ), IrO2(OH)⁺ is a mixture of spins (⟨S²⟩ is 0.99, against 0.75 for a pure doublet), which makes B2GP-PLYP-D3(BJ) less sure.", "ωB97M-V": 10.35, "PBE0-D3(BJ)": 10.22, "r²SCAN-D4": 10.0, "B2GP-PLYP-D3(BJ)": 10.95, "CCSD(T)": 10.35}], "agreement": {"margin": 0.05, "all methods": {"on_each_member's_sign": {"agree": 3, "disagree": 0}, "on_each_pair's_order": {"agree": 3, "disagree": 0}}, "PBE0-D3(BJ) against ωB97M-V": {"on_each_member's_sign": {"agree": 3, "disagree": 0}, "on_each_pair's_order": {"agree": 3, "disagree": 0}, "mean_difference": -0.08, "mean_absolute_difference_as_percent_of_the_mean_size": 0.8, "mean_absolute_difference_in_changes_between_members_as_percent_of_their_mean_size": 4.8}, "r²SCAN-D4 against ωB97M-V": {"on_each_member's_sign": {"agree": 3, "disagree": 0}, "on_each_pair's_order": {"agree": 3, "disagree": 0}, "mean_difference": -0.11, "mean_absolute_difference_as_percent_of_the_mean_size": 1.4, "mean_absolute_difference_in_changes_between_members_as_percent_of_their_mean_size": 23.0}, "B2GP-PLYP-D3(BJ) against ωB97M-V": {"on_each_member's_sign": {"agree": 3, "disagree": 0}, "on_each_pair's_order": {"agree": 3, "disagree": 0}, "mean_difference": 0.213, "mean_absolute_difference_as_percent_of_the_mean_size": 2.2, "mean_absolute_difference_in_changes_between_members_as_percent_of_their_mean_size": 35.8}, "CCSD(T) against ωB97M-V": {"on_each_member's_sign": {"agree": 3, "disagree": 0}, "on_each_pair's_order": {"agree": 3, "disagree": 0}, "mean_difference": 0.0467, "mean_absolute_difference_as_percent_of_the_mean_size": 0.5, "mean_absolute_difference_in_changes_between_members_as_percent_of_their_mean_size": 4.8}}}, {"quantity": "the adiabatic electron affinity, in eV", "methods_and_checks": ["Single points in PySCF, in a triple-zeta basis with diffuse functions (quadruple zeta for CCSD(T)), on ωB97X-D3(BJ) structures, with a shared spin–orbit shift and, unless the value is vertical, zero-point energy. A member may never have been made. Each ion has the lowest form that any start reached. Other isomers weren't searched for, and may lie lower. The check that follows covers only the members that are marked as within it. On 36 measured adiabatic electron affinities of transition metals' compounds (mostly oxides and carbonyls, with only two halides), ωB97M-V is off by a mean of 0.20 eV (9.8%), which passes the limit of 12% that was set beforehand, as do its trends."], "members": [{"member": "Ir(OH)", "note": "The doublet of Ir(OH)⁻ lies too close to its quartet to be sure of its spin.", "ωB97M-V": 1.16, "PBE0-D3(BJ)": 1.23, "r²SCAN-D4": 1.31, "B2GP-PLYP-D3(BJ)": 1.24, "CCSD(T)": 1.38}, {"member": "IrO(OH)", "ωB97M-V": 1.96, "PBE0-D3(BJ)": 1.95, "r²SCAN-D4": 1.89, "B2GP-PLYP-D3(BJ)": 1.8, "CCSD(T)": 1.88}, {"member": "IrO2(OH)", "ωB97M-V": 2.36, "PBE0-D3(BJ)": 2.25, "r²SCAN-D4": 2.12, "B2GP-PLYP-D3(BJ)": 1.97, "CCSD(T)": 2.09}], "agreement": {"margin": 0.05, "all methods": {"on_each_member's_sign": {"agree": 3, "disagree": 0}, "on_each_pair's_order": {"agree": 3, "disagree": 0}}, "PBE0-D3(BJ) against ωB97M-V": {"on_each_member's_sign": {"agree": 3, "disagree": 0}, "on_each_pair's_order": {"agree": 3, "disagree": 0}, "mean_difference": -0.0167, "mean_absolute_difference_as_percent_of_the_mean_size": 3.5, "mean_absolute_difference_in_changes_between_members_as_percent_of_their_mean_size": 15.0}, "r²SCAN-D4 against ωB97M-V": {"on_each_member's_sign": {"agree": 3, "disagree": 0}, "on_each_pair's_order": {"agree": 3, "disagree": 0}, "mean_difference": -0.0533, "mean_absolute_difference_as_percent_of_the_mean_size": 8.4, "mean_absolute_difference_in_changes_between_members_as_percent_of_their_mean_size": 32.5}, "B2GP-PLYP-D3(BJ) against ωB97M-V": {"on_each_member's_sign": {"agree": 3, "disagree": 0}, "on_each_pair's_order": {"agree": 3, "disagree": 0}, "mean_difference": -0.157, "mean_absolute_difference_as_percent_of_the_mean_size": 11.5, "mean_absolute_difference_in_changes_between_members_as_percent_of_their_mean_size": 39.2}, "CCSD(T) against ωB97M-V": {"on_each_member's_sign": {"agree": 3, "disagree": 0}, "on_each_pair's_order": {"agree": 3, "disagree": 0}, "mean_difference": -0.0433, "mean_absolute_difference_as_percent_of_the_mean_size": 10.4, "mean_absolute_difference_in_changes_between_members_as_percent_of_their_mean_size": 40.8}}}, {"quantity": "the peak of the total cross section for ionisation by electrons, in Å²", "methods_and_checks": ["The binary-encounter-Bethe (BEB) model, on PySCF's Hartree–Fock orbitals with its threshold moved to DFT's ionisation energy, or on G₀W₀'s levels from ωB97X-D3(BJ). Both have core potentials beyond Ne. On 1 measured peak cross section of a transition metal's compound, BEB on Hartree–Fock's levels is off by 0.30 Å² (2.0%), but that is too few to judge."], "members": [{"member": "Ir(OH)", "BEB on Hartree–Fock's levels": 8.36, "BEB on G₀W₀'s levels": 9.65}, {"member": "IrO(OH)", "BEB on Hartree–Fock's levels": 7.93, "BEB on G₀W₀'s levels": 9.54}, {"member": "IrO2(OH)", "BEB on Hartree–Fock's levels": 8.39, "BEB on G₀W₀'s levels": 10.1}], "agreement": {"BEB on G₀W₀'s levels against BEB on Hartree–Fock's levels": {"on_each_member's_sign": {"agree": 3, "disagree": 0}, "on_each_pair's_order": {"agree": 3, "disagree": 0}, "mean_difference": 1.54, "mean_absolute_difference_as_percent_of_the_mean_size": 18.7, "mean_absolute_difference_in_changes_between_members_as_percent_of_their_mean_size": 91.3}}}, {"quantity": "the mean static electronic polarisability, in Å³", "methods_and_checks": ["ωB97M-V without its VV10 term, in PySCF, with all electrons in x2c-TZVPPall and diffuse functions. The polarisability is the electronic part alone, from the dipole in small static fields. The check that follows covers only the members that are marked as within it. On 16 measured polarisabilities (of hydrides, halides, three metallocenes and OsO4), ωB97M-V is off by a mean of 0.31 Å³ (3.6%), which passes the limit of 6% that was set beforehand, as do its trends."], "members": [{"member": "Ir(OH)", "ωB97M-V": 7.3}, {"member": "IrO(OH)", "ωB97M-V": 6.74}, {"member": "IrO2(OH)", "ωB97M-V": 6.91}]}]}